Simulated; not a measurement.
{"material": "amorphous Sr₀.₆Ta₀.₄O₁.₆ on monolayer MoS₂", "family": "amorphous insulators on monolayer channels", "design": {"channel": "MoS2", "host": "Sr", "guest": "Ta", "share": 0.4, "nitrogen": 0}, "what": "one periodic stack of amorphous Sr₀.₆Ta₀.₄O₁.₆ and monolayer MoS₂, with two interfaces", "formula": "Mo12Sr24Ta16H8O68S24", "method": "A stack is periodic, with one perfect trigonal prismatic sheet of 12 formula units between the two faces of a film of the insulator. The film was melted and quenched alone by the learned potential PET-MAD, with every mass set to 25 u, and four hydrogens on each face, which extra anions balance (two H₂O in an oxide). Restraints kept it within 21 Å, the anions apart, and each hydrogen on an anion near its face. That potential, with D3's dispersion, laid the sheet on the film and set the stack's height. Then r²SCAN+rVV10 relaxed its atoms for up to about eight steps at Γ, and r²SCAN at one other k-point lined up the sheet and the film's middle by the potentials at their atoms. The insulator's edges are medians over 6 cells of the glass alone, which PET-MAD quenched and r²SCAN relaxed. They are from PBE0 with 1/ε∞ of exact exchange, in one snapshot of PET-MAD's zero-point and 300 K vibrations. The sheet is cut from the 2H crystal, as r²SCAN+rVV10 relaxes that. Its edges are the free sheet's in HSE06, each moved as spin–orbit coupling moves r²SCAN's. The code is our DFT code, but for the crystal, the spin–orbit shifts and the glass's ε∞, which are VASP's.", "check_against_measurements": {"summary": "This method failed its check, against 20 barriers for holes by photoemission on MoS₂ and WS₂ of one or more layers. A change of insulator was 1.31 eV off (root mean square), where 0.5 was allowed and predicting no change gives 1.28. The values were 1.0 eV off, and the worst, one each of TiO₂ and ZnO, 2.5 eV. Three changes of channel on silica were 0.95 eV off, against 0.57. Six conduction edges by internal photoemission were from 0.4 eV too low to 1.4 eV too high. These figures are from before hydrogen was tethered to the anions in the melt. The channel's gap, which the barrier for electrons subtracts, is unchecked, as are the density, the permittivity and the bonds.", "properties": {}}, "caveats": ["The barriers rest on the dipoles of the film's faces, which the potential and the assumed amount of hydrogen set, and the standard errors leave that out. The potential feels no long-range field, and nothing keeps a film unpolarised. So a stack's barriers are for the film's middle, between faces whose own can differ by 2 eV. An insulator that is grown on a sheet may meet it quite differently, and its screening of the sheet's gap isn't included.", "A stack has a gap if r²SCAN gives it over 0.3 eV at its one k-point. The others are averaged in, and the mean is unsound if they are the majority.", "By our own rule, a cell is partly crystallised if its cations' strongest Bragg peak is over half a perfect crystal's. Glassy ones have 0.15 to 0.4 of it, and some lie between.", "The hybrid's gaps of these glasses can miss those of real films by about 2 eV either way. Silica's is 9.9 eV against a measured 8.9 (Afanas'ev and Stesmans, 2000).", "The quick quench leaves defects in some films, such as molecules of water, or silicon with under four anions."], "this_stack": {"electron_barrier_ev": 3.667, "hole_barrier_ev": 0.403, "r2scan_gap_at_one_k_point_ev": 0.571}, "mean_of_all_stacks": {"electron_barrier_ev": 3.399, "hole_barrier_ev": 0.674, "percent_with_a_gap": 100.0}, "partly_crystallised": false, "strongest_bragg_peak_of_the_cations": 0.247, "closest_pair_across_without_hydrogen": {"atoms": "S–O", "angstrom": 3.17}, "hydrogens_on_no_anion": 0, "oxygens_with_two_or_more_hydrogens": 1, "quench_ps": 15.0, "structure_from_learned_potential": {"lattice_angstrom": [[11.0, 0.0, 0.0], [-5.5, 9.526, 0.0], [0.0, 0.0, 25.805]], "sites_fractional": [["Mo", 0.1683, 0.6834, 0.0602], ["S", 0.8329, 0.3492, 0.0001], ["S", 0.8325, 0.3485, 0.1207], ["Mo", 0.3327, 0.0149, 0.0598], ["S", 0.0005, 0.6839, 0.0015], ["S", 0.0007, 0.6817, 0.1212], ["Mo", 0.1667, 0.1829, 0.0611], ["S", 0.8331, 0.8482, 0.0018], ["S", 0.8314, 0.8488, 0.1212], ["Mo", 0.3346, 0.5155, 0.0597], ["S", 0.0016, 0.1837, 0.0009], ["S", 0.9997, 0.1834, 0.1211], ["Mo", 0.4996, 0.8479, 0.0596], ["S", 0.1664, 0.5158, 0.0004], ["S", 0.1677, 0.5164, 0.1189], ["Mo", 0.4991, 0.3483, 0.0603], ["S", 0.165, 0.0164, 0.0007], ["S", 0.1684, 0.0175, 0.1213], ["Mo", 0.6647, 0.6811, 0.0603], ["S", 0.3322, 0.3471, 0.0001], ["S", 0.3333, 0.3499, 0.1209], ["Mo", 0.8333, 0.0169, 0.0607], ["S", 0.5003, 0.6817, 0.9994], ["S", 0.4997, 0.6823, 0.12], ["Mo", 0.6667, 0.1823, 0.0601], ["S", 0.3332, 0.8485, 0.9994], ["S", 0.3344, 0.8494, 0.1199], ["Mo", 0.8323, 0.5145, 0.0607], ["S", 0.4996, 0.182, 0.9998], ["S", 0.4997, 0.1808, 0.1199], ["Mo", 0.001, 0.8505, 0.0618], ["S", 0.6666, 0.5154, 0.0001], ["S", 0.6655, 0.5157, 0.1206], ["Mo", 0.9988, 0.3485, 0.0602], ["S", 0.6665, 0.0161, 1.0], ["S", 0.6655, 0.0155, 0.1204], ["Ta", 0.4346, 0.7587, 0.6001], ["O", 0.819, 0.2735, 0.808], ["Sr", 0.8184, 0.029, 0.6786], ["Sr", 0.6171, 0.5489, 0.6879], ["Sr", 0.8355, 0.0826, 0.27], ["O", 0.1825, 0.4959, 0.868], ["O", 0.4636, 0.4096, 0.8437], ["O", 0.2319, 0.6278, 0.5794], ["Ta", 0.7825, 0.2957, 0.7388], ["Sr", 0.2016, 0.4438, 0.7007], ["O", 0.2312, 0.6326, 0.7502], ["Sr", 0.3319, 0.3852, 0.2726], ["O", 0.9171, 0.5848, 0.882], ["O", 0.6253, 0.9027, 0.6091], ["O", 0.6405, 0.1234, 0.7121], ["O", 0.2412, 0.0093, 0.4654], ["O", 0.2838, 0.1907, 0.5882], ["O", 0.1676, 0.9572, 0.6663], ["O", 0.6872, 0.2179, 0.549], ["Ta", 0.2743, 0.6029, 0.3861], ["O", 0.5029, 0.6823, 0.5273], ["Sr", 0.0574, 0.6524, 0.2486], ["O", 0.1815, 0.2924, 0.7734], ["Sr", 0.4293, 0.8481, 0.7367], ["O", 0.1643, 0.4861, 0.2368], ["O", 0.9872, 0.231, 0.4866], ["Ta", 0.2587, 0.0821, 0.3917], ["Ta", 0.1184, 0.0642, 0.622], ["O", 0.8536, 0.6462, 0.2946], ["O", 0.5622, 0.5029, 0.3248], ["Ta", 0.4662, 0.7801, 0.4774], ["O", 0.4379, 0.5034, 0.7474], ["Sr", 0.6614, 0.0293, 0.8469], ["O", 0.1188, 0.1292, 0.4098], ["O", 0.099, 0.1673, 0.6747], ["O", 0.7352, 0.4363, 0.7416], ["O", 0.1171, 0.8963, 0.2417], ["O", 0.4549, 0.1928, 0.3998], ["O", 0.5913, 0.3768, 0.6191], ["O", 0.0095, 0.7106, 0.4758], ["O", 0.9459, 0.2143, 0.3729], ["O", 0.8108, 0.4081, 0.3832], ["Sr", 0.1218, 0.03, 0.7502], ["Ta", 0.7007, 0.3903, 0.5623], ["O", 0.6269, 0.9451, 0.4554], ["Ta", 0.117, 0.2956, 0.4353], ["Ta", 0.7166, 0.6821, 0.3198], ["Sr", 0.9457, 0.8239, 0.8901], ["O", 0.2717, 0.1599, 0.3218], ["O", 0.2747, 0.7093, 0.4479], ["O", 0.2945, 0.9353, 0.7832], ["Sr", 0.0225, 0.2429, 0.8395], ["Ta", 0.0655, 0.8867, 0.5003], ["O", 0.9356, 0.3387, 0.6982], ["Sr", 0.5197, 0.4722, 0.4221], ["O", 0.5986, 0.4098, 0.5076], ["Sr", 0.1133, 0.7243, 0.6337], ["O", 0.8574, 0.317, 0.2888], ["O", 0.315, 0.8137, 0.2403], ["O", 0.9387, 0.0117, 0.5971], ["Sr", 0.1381, 0.6816, 0.824], ["O", 0.0873, 0.4587, 0.4231], ["Ta", 0.3313, 0.0289, 0.846], ["O", 0.6531, 0.8119, 0.2989], ["O", 0.9236, 0.9278, 0.3189], ["O", 0.7088, 0.6949, 0.8389], ["O", 0.7785, 0.786, 0.712], ["O", 0.867, 0.0262, 0.8909], ["O", 0.9251, 0.9243, 0.4848], ["O", 0.2511, 0.1407, 0.8323], ["Ta", 0.4739, 0.8121, 0.278], ["O", 0.429, 0.8776, 0.5305], ["Sr", 0.7886, 0.0334, 0.5389], ["O", 0.4867, 0.3074, 0.2385], ["Sr", 0.4521, 0.6307, 0.835], ["Ta", 0.7889, 0.8306, 0.7825], ["O", 0.2616, 0.4313, 0.3663], ["Sr", 0.0689, 0.5384, 0.5118], ["Sr", 0.8357, 0.9639, 0.4055], ["O", 0.7564, 0.706, 0.3898], ["O", 0.8896, 0.0314, 0.7779], ["Ta", 0.9435, 0.3799, 0.3524], ["Sr", 0.6911, 0.4365, 0.841], ["O", 0.4082, 0.229, 0.735], ["Ta", 0.3655, 0.3302, 0.7827], ["O", 0.458, 0.6564, 0.4167], ["O", 0.203, 0.8957, 0.8917], ["O", 0.8865, 0.5271, 0.5716], ["Sr", 0.6037, 0.274, 0.3078], ["Ta", 0.1004, 0.0146, 0.286], ["Sr", 0.4416, 0.1209, 0.6589], ["O", 0.5869, 0.0078, 0.2693], ["O", 0.9637, 0.831, 0.7995], ["O", 0.0966, 0.8866, 0.5698], ["Sr", 0.9723, 0.6827, 0.3847], ["O", 0.375, 0.762, 0.341], ["O", 0.439, 0.6061, 0.6334], ["O", 0.4139, 0.8356, 0.862], ["O", 0.2843, 0.3781, 0.4718], ["O", 0.6124, 0.8425, 0.7854], ["O", 0.0809, 0.145, 0.2482], ["O", 0.1681, 0.91, 0.3597], ["Sr", 0.5014, 0.1041, 0.4844], ["O", 0.0989, 0.571, 0.3381], ["Sr", 0.4009, 0.4321, 0.5605], ["O", 0.4221, 0.6456, 0.2421], ["O", 0.5231, 0.1481, 0.8597], ["O", 0.3689, 0.8469, 0.6465], ["H", 0.1385, 0.4436, 0.2029], ["H", 0.2706, 0.5627, 0.2336], ["H", 0.4822, 0.2721, 0.2041], ["H", 0.3121, 0.899, 0.2382], ["H", 0.3728, 0.8274, 0.8957], ["H", 0.1847, 0.5057, 0.905], ["H", 0.8588, 0.0315, 0.9278], ["H", 0.942, 0.543, 0.9097]]}, "structure_after_r2scan": {"lattice_angstrom": [[11.0, 0.0, 0.0], [-5.5, 9.526, 0.0], [0.0, 0.0, 25.805]], "sites_fractional": [["Mo", 0.1966, 0.7389, 0.0579], ["S", 0.8622, 0.4048, 0.9974], ["S", 0.8621, 0.4039, 0.1186], ["Mo", 0.3621, 0.0706, 0.0571], ["S", 0.029, 0.7383, 0.9982], ["S", 0.0294, 0.7369, 0.1191], ["Mo", 0.1958, 0.2375, 0.0579], ["S", 0.8617, 0.9025, 0.9987], ["S", 0.8614, 0.9043, 0.1192], ["Mo", 0.3625, 0.5705, 0.058], ["S", 0.0291, 0.2382, 0.9973], ["S", 0.0289, 0.238, 0.1184], ["Mo", 0.5287, 0.9043, 0.0577], ["S", 0.1963, 0.5717, 0.9975], ["S", 0.1964, 0.5723, 0.118], ["Mo", 0.5284, 0.4037, 0.0579], ["S", 0.1941, 0.07, 0.9972], ["S", 0.1972, 0.0716, 0.1188], ["Mo", 0.6948, 0.7365, 0.0585], ["S", 0.362, 0.4038, 0.9972], ["S", 0.3622, 0.4039, 0.1188], ["Mo", 0.8617, 0.071, 0.058], ["S", 0.5291, 0.7368, 0.9973], ["S", 0.5283, 0.7378, 0.1187], ["Mo", 0.6953, 0.2372, 0.0576], ["S", 0.3626, 0.9041, 0.9967], ["S", 0.363, 0.9057, 0.1182], ["Mo", 0.8618, 0.5709, 0.0582], ["S", 0.5288, 0.2378, 0.9967], ["S", 0.5285, 0.2365, 0.1178], ["Mo", 0.0293, 0.9045, 0.0591], ["S", 0.6954, 0.5706, 0.9974], ["S", 0.6945, 0.5696, 0.119], ["Mo", 0.0291, 0.4049, 0.0578], ["S", 0.6951, 0.0707, 0.997], ["S", 0.6948, 0.0706, 0.1185], ["Ta", 0.4246, 0.7393, 0.603], ["O", 0.8597, 0.3046, 0.8056], ["Sr", 0.7992, 0.0099, 0.6768], ["Sr", 0.5977, 0.5278, 0.6926], ["Sr", 0.8135, 0.0434, 0.2754], ["O", 0.2017, 0.531, 0.8619], ["O", 0.4648, 0.4218, 0.8517], ["O", 0.2194, 0.6063, 0.5891], ["Ta", 0.8064, 0.3052, 0.7366], ["Sr", 0.1883, 0.4307, 0.6941], ["O", 0.1709, 0.6264, 0.7294], ["Sr", 0.3035, 0.3453, 0.2797], ["O", 0.9179, 0.592, 0.8816], ["O", 0.6201, 0.8757, 0.6082], ["O", 0.6534, 0.1232, 0.7273], ["O", 0.2001, 0.9532, 0.4659], ["O", 0.2713, 0.146, 0.5688], ["O", 0.1769, 0.9619, 0.6683], ["O", 0.6585, 0.1838, 0.5578], ["Ta", 0.2614, 0.5808, 0.387], ["O", 0.4723, 0.6441, 0.5295], ["Sr", 0.0343, 0.6094, 0.2528], ["O", 0.1786, 0.296, 0.7747], ["Sr", 0.4141, 0.7874, 0.74], ["O", 0.1381, 0.4417, 0.2311], ["O", 0.9782, 0.2234, 0.4946], ["Ta", 0.2322, 0.0541, 0.3977], ["Ta", 0.1267, 0.0543, 0.6175], ["O", 0.8144, 0.5865, 0.295], ["O", 0.5398, 0.473, 0.3309], ["Ta", 0.4508, 0.7532, 0.4798], ["O", 0.4303, 0.5345, 0.7599], ["Sr", 0.682, 0.0478, 0.8275], ["O", 0.0991, 0.1059, 0.4167], ["O", 0.1562, 0.1984, 0.6633], ["O", 0.7626, 0.4481, 0.7378], ["O", 0.0974, 0.8565, 0.2461], ["O", 0.4209, 0.1729, 0.4136], ["O", 0.5674, 0.3471, 0.6274], ["O", 0.9747, 0.6646, 0.4849], ["O", 0.9247, 0.1835, 0.3802], ["O", 0.7945, 0.3795, 0.3847], ["Sr", 0.1281, 0.0524, 0.7473], ["Ta", 0.6788, 0.3586, 0.5711], ["O", 0.6214, 0.9054, 0.4596], ["Ta", 0.1024, 0.2777, 0.4412], ["Ta", 0.6999, 0.6503, 0.3239], ["Sr", 0.9671, 0.8411, 0.8851], ["O", 0.2504, 0.1242, 0.3265], ["O", 0.2635, 0.6946, 0.4456], ["O", 0.3338, 0.9639, 0.7677], ["Sr", 0.0421, 0.274, 0.845], ["Ta", 0.0345, 0.8432, 0.5076], ["O", 0.9298, 0.3073, 0.6881], ["Sr", 0.5072, 0.4458, 0.431], ["O", 0.577, 0.3797, 0.5163], ["Sr", 0.1133, 0.7107, 0.6498], ["O", 0.8475, 0.2886, 0.2919], ["O", 0.2866, 0.7632, 0.2333], ["O", 0.9413, 0.009, 0.6031], ["Sr", 0.1013, 0.6801, 0.8082], ["O", 0.0712, 0.4394, 0.4268], ["Ta", 0.3545, 0.0336, 0.835], ["O", 0.6225, 0.7622, 0.2983], ["O", 0.8898, 0.8763, 0.3196], ["O", 0.7334, 0.6984, 0.8391], ["O", 0.7732, 0.7684, 0.7106], ["O", 0.8751, 0.0405, 0.885], ["O", 0.9006, 0.89, 0.4917], ["O", 0.2724, 0.1471, 0.8267], ["Ta", 0.4516, 0.7616, 0.2685], ["O", 0.4123, 0.8501, 0.5327], ["Sr", 0.7807, 0.0153, 0.5408], ["O", 0.467, 0.2873, 0.2384], ["Sr", 0.4928, 0.6551, 0.8503], ["Ta", 0.8, 0.826, 0.7791], ["O", 0.2306, 0.3983, 0.3697], ["Sr", 0.0491, 0.504, 0.523], ["Sr", 0.8231, 0.9291, 0.4107], ["O", 0.7429, 0.6721, 0.394], ["O", 0.8942, 0.0256, 0.7714], ["Ta", 0.9296, 0.3503, 0.3569], ["Sr", 0.6934, 0.4371, 0.8376], ["O", 0.4457, 0.2889, 0.7402], ["Ta", 0.3683, 0.354, 0.7891], ["O", 0.4395, 0.6275, 0.418], ["O", 0.2167, 0.8944, 0.8782], ["O", 0.8653, 0.4898, 0.5795], ["Sr", 0.6259, 0.3102, 0.3051], ["Ta", 0.0774, 0.9676, 0.293], ["Sr", 0.4409, 0.1025, 0.6807], ["O", 0.5713, 0.9486, 0.2514], ["O", 0.9831, 0.8349, 0.7937], ["O", 0.0725, 0.8518, 0.5769], ["Sr", 0.958, 0.6471, 0.3938], ["O", 0.3556, 0.7171, 0.3335], ["O", 0.4296, 0.5898, 0.6399], ["O", 0.4311, 0.8572, 0.8483], ["O", 0.2704, 0.359, 0.4761], ["O", 0.6258, 0.8339, 0.7857], ["O", 0.0578, 0.1036, 0.2567], ["O", 0.1249, 0.8798, 0.3615], ["Sr", 0.4482, 0.0846, 0.5021], ["O", 0.0781, 0.5423, 0.3398], ["Sr", 0.3798, 0.401, 0.568], ["O", 0.4015, 0.5982, 0.2317], ["O", 0.5414, 0.1611, 0.8529], ["O", 0.3792, 0.8396, 0.6515], ["H", 0.1045, 0.3772, 0.2022], ["H", 0.2431, 0.513, 0.2245], ["H", 0.4402, 0.2218, 0.2102], ["H", 0.2839, 0.8499, 0.2334], ["H", 0.3618, 0.828, 0.8757], ["H", 0.1987, 0.5632, 0.8964], ["H", 0.8503, 0.0387, 0.9209], ["H", 0.9537, 0.5516, 0.9061]]}, "definitions": "The barrier for holes is the channel's valence edge less the insulator's, and that for electrons is the insulator's conduction edge less the channel's. By our own rule, the glass's valence edge passes over one filled level for every 20 anions, which in oxides usually puts it 0.2 to 0.7 eV under the highest, and with nitrogen can put it further. Its conduction edge passes over up to as many empty levels that are spread over fewer than ten atoms.", "run_times": ["r²SCAN and HSE06 on the channel in our DFT code, 2 runs (3 to 12 atoms): 8 to 30 s each on 16 vCPUs (AMD EPYC, Intel Xeon).", "melt, quench and vibrations of the glass with PET-MAD, 6 runs (104 atoms): 2,223 to 2,954 s each on 4 vCPUs (AMD EPYC).", "r²SCAN relaxation of the glass in our DFT code, 6 runs (104 atoms): 167 to 684 s each on 16 vCPUs (AMD EPYC).", "levels of the glass in our DFT code, once with HSE06 and twice with dielectric-dependent PBE0, 6 runs (104 atoms): 292 to 450 s each on 16 vCPUs (AMD EPYC).", "melt and quench of the film with PET-MAD, 16 runs (116 atoms): 788 to 2,060 s each on 4 vCPUs (AMD EPYC, Intel Xeon).", "relaxation of the sheet on the film with PET-MAD and D3, 16 runs (152 atoms): 304 to 1,054 s each on 4 vCPUs (AMD EPYC, Intel Xeon).", "r²SCAN+rVV10 relaxation of the stack in our DFT code, 16 runs (152 atoms): 74 to 151 s each on 16 vCPUs (AMD EPYC, Intel Xeon)."]}